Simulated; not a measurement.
{"formula": "YRh2Sn", "space_group": "P4/mmm", "property": "Bader charges", "method": {"name": "r²SCAN, with Bader's analysis of the density", "program": "our DFT code", "known_error": "In our tests on over 100 crystals, our DFT code's and VASP's mean charges of an element differed by 0.01 e in the median, and by about 0.3 e at most, in perchlorates, where our DFT code's match a calculation with all the electrons."}, "notes": ["A Bader charge is not an oxidation state: in a salt it's usually smaller, and in an alloy it also counts how the atoms share the space.", "Our own script averages the atoms' charges, and gives any maximum of the density on a bond between two like atoms of a non-metal or metalloid to those atoms.", "Electrons between the atoms, as in an electride, count as an atom's unless the density has a maximum there.", "The values leave out spin–orbit coupling."], "caution": "The crystal's structure or ground state is in some doubt; see the notes after the results.", "structure": {"cell": {"a": 4.475, "c": 3.614}, "sites": [["Y", "1a", 0, 0, 0], ["Rh", "2e", 0, 0.5, 0.5], ["Sn", "1c", 0.5, 0.5, 0]], "relaxed_in": "r²SCAN", "starting_structure": "a calculated one from the Open Quantum Materials Database"}, "values": {"mean_charges_e": {"Y": 1.66, "Rh": -0.93, "Sn": 0.2}, "mean_basin_volumes_Å3": {"Y": 13.2, "Rh": 20.1, "Sn": 19.0}}, "ground_state": {"method": "r²SCAN", "program": "our DFT code", "energy_above_hull_meV_per_atom": 42, "magnetic_order": "none"}, "notes_on_the_results": {"notes": ["The remaining notes are on the crystal's structure and ground state.", "The crystal lies 42 meV per atom above another structure of this formula, one from OQMD in space group I4/mmm."]}, "run_times": {"this_property": ["Our DFT code, r²SCAN single point with Bader charges (4 atoms, 2,904 k-points): 33 s on 4 vCPUs (Intel Xeon)."]}}